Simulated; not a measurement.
{"formula": "AgCuAl2S4", "space_group": "I-42m", "property": "infrared spectrum", "method": {"name": "r²SCAN, from the harmonic vibrations at Γ and the Born charges", "program": "dft", "known_error": "In our tests of r²SCAN on 200 measured infrared and Raman lines of 41 crystals, half of the frequencies were within 1.6% and nine in ten within 7%, soft ones worst, but no intensity was compared with a measurement."}, "notes": ["By symmetry, the optical modes are 2A1 + 2B1, seen in Raman spectra alone; 4B2 + 6E, seen in both Raman and infrared spectra; and A2, seen in neither.", "Only a few kinds of bond are examined in naming a mode's motion, so it may also stretch others.", "The lines are at their harmonic, transverse frequencies. Stability away from Γ wasn't calculated. Intensities are areas, averaged over directions and for a mole of the formula as it's written. A relative one has the largest as 100, and is null where symmetry forbids the line. Brackets give the direction of the field that is absorbed. Only the main shares of the kinetic energy are given.", "The remaining notes are on the crystal's structure and ground state.", "r²SCAN puts Cu's and Ag's filled d levels too high, so such a compound's gap is typically 0.6 to 1.1 eV too narrow, and can close."], "values": {"infrared_active_lines": 10, "strongest_line_cm-1": 411, "its_intensity_km_per_mol": 1298, "total_intensity_km_per_mol": 2757, "highest_polar_longitudinal_frequency_cm-1": 495, "lines": [{"frequency_cm-1": 71, "symmetry": "E (⊥ c)", "relative_intensity": 0, "raman_active": true, "kinetic_energy": "Ag 59%, S 20%, Al 16%"}, {"frequency_cm-1": 74, "symmetry": "B2 (∥ c)", "relative_intensity": 0, "raman_active": true, "kinetic_energy": "Ag 52%, Cu 35%"}, {"frequency_cm-1": 98, "symmetry": "E (⊥ c)", "relative_intensity": 0, "raman_active": true, "kinetic_energy": "Cu 67%, S 17%, Al 16%"}, {"frequency_cm-1": 172, "symmetry": "B1", "relative_intensity": null, "raman_active": true, "kinetic_energy": "Al 58%, S 42%"}, {"frequency_cm-1": 176, "symmetry": "B2 (∥ c)", "relative_intensity": 2, "raman_active": true, "kinetic_energy": "Cu 41%, S 32%", "motion": "stretches Cu–S"}, {"frequency_cm-1": 237, "symmetry": "E (⊥ c)", "relative_intensity": 20, "raman_active": true, "kinetic_energy": "S 84%"}, {"frequency_cm-1": 245, "symmetry": "E (⊥ c)", "relative_intensity": 2, "raman_active": true, "kinetic_energy": "S 66%, Al 26%", "motion": "stretches Cu–S"}, {"frequency_cm-1": 274, "symmetry": "A1", "relative_intensity": null, "raman_active": true, "kinetic_energy": "S 100%"}, {"frequency_cm-1": 313, "symmetry": "B2 (∥ c)", "relative_intensity": 0, "raman_active": true, "kinetic_energy": "S 89%", "motion": "stretches Cu–S"}, {"frequency_cm-1": 331, "symmetry": "A1", "relative_intensity": null, "raman_active": true, "kinetic_energy": "S 100%"}, {"frequency_cm-1": 344, "symmetry": "A2", "relative_intensity": null, "raman_active": false, "kinetic_energy": "S 100%", "motion": "stretches Al–S"}, {"frequency_cm-1": 406, "symmetry": "B1", "relative_intensity": null, "raman_active": true, "kinetic_energy": "S 58%, Al 42%", "motion": "stretches Al–S"}, {"frequency_cm-1": 408, "symmetry": "E (⊥ c)", "relative_intensity": 32, "raman_active": true, "kinetic_energy": "Al 68%, S 32%", "motion": "stretches Al–S"}, {"frequency_cm-1": 411, "symmetry": "E (⊥ c)", "relative_intensity": 100, "raman_active": true, "kinetic_energy": "Al 54%, S 46%", "motion": "stretches Al–S"}, {"frequency_cm-1": 453, "symmetry": "B2 (∥ c)", "relative_intensity": 56, "raman_active": true, "kinetic_energy": "Al 69%, S 31%", "motion": "stretches Al–S"}]}, "structure": {"cell": {"a": 5.307, "c": 11.192}, "sites": [["Ag", "2a", 0, 0, 0], ["Cu", "2b", 0, 0, 0.5], ["Al", "4d", 0, 0.5, 0.25], ["S", "8i", 0.2329, 0.2329, 0.3651]], "relaxed_in": "r²SCAN", "starting_structure": "a calculated one from the Alexandria database"}, "ground_state": {"method": "r²SCAN", "program": "dft", "energy_above_hull_meV_per_atom": 39, "magnetic_order": "none"}, "notes_on_the_results": {"notes": ["The Born charges, as means over directions and each element's atoms, are 0.87 for Ag, 0.70 for Cu, 2.67 for Al and −1.73 for S. A line's dipole needn't follow from the mean Born charges, since their principal values run from −2.33 to −1.21 for S."]}, "run_times": {"this_property": ["r²SCAN DFPT Γ-point phonons, permittivity and Born charges with their ground state (8 atoms, 5×5×5 k-mesh, further k-points of its own for the field's response): 32 s on 16 vCPUs (AMD EPYC)."]}}